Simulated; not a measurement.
{"formula": "Y6Te5S", "space_group": "C2/m", "property": "optical response and colour of a metal", "method": {"name": "r²SCAN+rVV10", "program": "dft", "known_error": "In our tests on 21 metals, its reflectance near 633 nm missed the measured one by 4 percentage points in the median, but by 19 to 28 in copper, TiN and AuAl₂, and in an earlier test by 38 in VN."}, "notes": ["The spectrum is that of independent particles, without local fields or spin–orbit coupling. The free electrons' damping isn't calculated, but taken as 0.1 eV. The transitions between bands are smeared by 0.1 eV, and their lifetimes, which would smooth peaks and dips, are left out.", "A reflectance is a flat surface's at normal incidence, and the colour is that of its mirror reflection in daylight. They and ε are means over polarisations. The film is free-standing and has that mean ε, and the sunlight is AM1.5G. The sphere is far smaller than the wavelength, and a value for a range is a mean over photon energy. The dip is the lowest clear local minimum from 390 to 750 nm, and its place is only rough."], "structure": {"cell": {"a": 7.443, "b": 12.849, "c": 7.377, "beta": 109.35}, "sites": [["Y", "4i", 0.2873, 0, 0.7308], ["Y", "8j", 0.2182, 0.3536, 0.7209], ["Te", "2a", 0, 0, 0], ["Te", "4g", 0, 0.322, 0], ["Te", "4h", 0, 0.1641, 0.5], ["S", "2d", 0, 0.5, 0.5]], "relaxed_in": "r²SCAN+rVV10", "starting_structure": "a calculated one from the Alexandria database"}, "values": {"unscreened_plasma_energy_of_free_electrons_eV": null, "polarisation_of_plasmon_and_onset": "none, as they are those of the mean ε", "lowest_plasmon_eV": null, "interband_onset_eV": null, "reflectance_percent": {"450 nm": 18, "550 nm": 30, "633 nm": 43, "650 nm": 45}, "permittivity_at_633_nm": {"ε1": -1.7, "ε2": 7.3}, "dip_in_reflectance": {"wavelength_nm": 460, "reflectance_percent": 17}, "interband_ε2": {"0.5 eV": 28, "0.75 eV": 35, "1 eV": 35, "1.25 eV": 32, "1.5 eV": 17, "2 eV": 6.9, "3 eV": 3.7, "5 eV": 8.9}, "plasmonic_quality_−ε1/ε2_at_633_nm": 0.23, "colour_CIELAB": {"L*": 62, "a*": 10, "b*": 21, "C*": 23}, "sunlight_absorbed_by_an_opaque_piece_percent": 54, "daylight_through_a_10_nm_film_percent": 59, "width_of_hyperbolic_range_eV": 0.0, "absorption_of_a_small_sphere_in_water_um2_per_um3": {"400 to 700 nm": 21, "700 to 1350 nm": 7.6}, "mean_interband_ε2_from_800_to_2500_nm": 31}, "ground_state": {"method": "r²SCAN+rVV10", "program": "dft", "energy_above_hull_meV_per_atom": 21, "magnetic_order": "none"}, "notes_on_the_results": {"notes": ["In this method it is a semimetal, whose few free carriers depend on how the Fermi level is smeared. Their plasma energy comes out about 1.1 eV (1.3 at 7° from a, 1.0 nearly perpendicular to the ab plane and 0.9 along b), which is too rough to count as a value, and the plasmon gets none either.", "Up to 8 eV, the mean ε₂ of the transitions between bands has local peaks of 36 at 0.7 eV and 8.9 at 5.0 eV. It is already over 1 at 0.3 eV, the lowest energy that is looked at, so no onset is given.", "At 633 nm, depending on the polarisation, the reflectance runs from 39 to 46%, a contrast of 8 points by the unrounded values.", "Between 0.5 and 5 eV, a small sphere of it in water absorbs with its most prominent peak at 2.17 eV, where its cross-section for each volume is 31 μm² per μm³ and ε is −1.1 + 5.5i for the polarisation that absorbs most. By 5 eV that cross-section has risen further, to 38. The sphere's plasmon needs ε₁ near −3.5 and a small ε₂.", "From 6.05 eV to 6.45 eV, ε₁ is negative for one polarisation and positive for another, and that is the widest of several such stretches. But to count as hyperbolic it has to be larger in size than ε₂ in both, and no such range is 0.05 eV wide. Within that stretch it comes nearest at 6.26 eV, where ε is −0.50 + 7.7i nearly perpendicular to the bc plane and 0.54 + 8.0i at 4° from c."]}, "run_times": {"this_property": ["r²SCAN+rVV10 single point with independent-particle optics (12 atoms, 192 k-points, 198 bands, k·p interpolation between the k-points): 79 s on 16 vCPUs (AMD EPYC)."]}}